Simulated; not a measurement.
{"formula": "LuAg2", "space_group": "I4/mmm", "property": "relaxed structure and ground state", "method": {"name": "r²SCAN", "program": "VASP 6.6.1", "in_general": "The crystal is relaxed with density functional theory in VASP, a plane-wave PAW code, using r²SCAN, a meta-GGA functional, with spin. DFT starts from a learned potential's guess (PET-MAD or PET-OMat) where that lies near the starting structure, and from the starting structure too where the guess goes far. A few collinear magnetic orders are tried wherever a moment survives, and the relaxation keeps the starting symmetry unless such an order lowers it. All this is at 0 K, for perfectly ordered crystals, without zero-point energy, spin–orbit coupling, a Hubbard U or long-range dispersion forces. VASP gives the energies, forces and stresses, and our own optimiser moves the atoms and the cell, with the stress corrected for the finite cutoff."}, "values": {"volume_Å3_per_atom": 20.13, "density_g_per_cm3": 10.75, "formation_energy_eV_per_atom": -0.308, "cohesive_energy_eV_per_atom": 3.65, "band_gap_eV": 0.0, "magnetic_order": "none"}, "structure": {"cell": {"a": 3.636, "c": 9.132}, "sites": [["Lu", "2a", 0, 0, 0], ["Ag", "4e", 0, 0, 0.3305]], "relaxed_in": "r²SCAN", "starting_structure": "a calculated one from the Materials Project", "before_relaxation": {"space_group": "I4/mmm", "cell": {"a": 3.638, "c": 9.055}, "sites": [["Lu", "2a", 0, 0, 0], ["Ag", "4e", 0, 0, 0.3316]]}}, "notes_on_the_results": {"notes": ["Relaxed LuAg₂: space group I4/mmm, 3 atoms in the primitive cell, 20.13 Å³ per atom, 10.75 g/cm³", "Neighbours: Lu has 10 Ag (8 at 3.00 and 2 at 3.02 Å) and 4 Lu at 3.64 Å. Ag has 5 Ag (4 at 2.96 and 1 at 3.10 Å) and 5 Lu (4 at 3.00 and 1 at 3.02 Å).", "Formation energy: −0.308 eV per atom, from hcp Lu (space group P6_3/mmc, ferromagnetic in r²SCAN, unlike the real metal; the moments lower it by about 25 meV per atom) and fcc Ag (space group Fm-3m).", "Cohesive energy: 3.65 eV per atom, from free atoms. The elements' own are Lu 4.31, Ag 2.87. These all leave out spin–orbit coupling, which usually lowers a free atom's energy more than a bound one's, and so would probably lower the crystal's cohesive energy.", "Magnetism: no moments. No lower state came from starting with parallel spins.", "Band gap (r²SCAN): none, so it is a metal. The density of states at the Fermi level, averaged over about 0.1 eV, is 0.33 per eV per atom."]}, "run_times": {"this_calculation": ["VASP, r²SCAN single point, 3 runs (3 atoms, light settings): from 51 s (75 k-points, spin-polarised) to 2.0 min (400 k-points, spin-polarised) on 4 vCPUs (AMD EPYC), summing to 3.9 min.", "The learned potential PET-OMat, finite-difference Hessian to precondition DFT's relaxation, 2 runs (3 atoms): 10 s each on 4 vCPUs.", "VASP, r²SCAN relaxation (3 atoms, 400 k-points, 2 steps): 3.7 min on 4 vCPUs (AMD EPYC).", "VASP, r²SCAN relaxation (3 atoms, 1,944 k-points, 2 steps): 3.1 min on 16 vCPUs (AMD EPYC).", "VASP, r²SCAN single point with band energies (3 atoms, 864 k-points, bands at 153 k-points): 2.5 min on 16 vCPUs (Intel Xeon).", "Together these used 2.0 vCPU-hours."]}}